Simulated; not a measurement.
{"formula": "BiCuOSe", "space_group": "P4/nmm", "property": "the elastic constants, and the bulk, shear and Young's moduli", "method": {"name": "small strains, starting from the crystal as relaxed in revPBE+D3", "program": "our DFT code", "run_in": "revPBE+D3", "as_run": ["Our DFT code strained the relaxed crystal, in revPBE+D3."], "in_general": "The cell is strained slightly along each independent direction, its atoms are relaxed, and the elastic constants are read from the stresses, in the ground state's own method and magnetic order. The moduli are Hill's means for a dense polycrystal at 0 K. They say how a perfect crystal gives at first, and nothing of when it yields or breaks. Our DFT code, VASP or ABINIT gives the forces and stresses, and our own scripts fit the constants to them. Outside our DFT code they also relax the atoms, and they correct VASP's stress for its cutoff."}, "notes": ["Our DFT code strained the relaxed crystal, in revPBE+D3."], "values": {"bulk_modulus_in_GPa": 90, "shear_modulus_in_GPa": 39, "Young's_modulus_in_GPa": 103}, "structure": {"origin_choice": 2, "cell": {"a": 3.899, "c": 8.784}, "sites": [["Bi", "2c", 0.25, 0.25, 0.355], ["Cu", "2a", 0.75, 0.25, 0], ["O", "2b", 0.75, 0.25, 0.5], ["Se", "2c", 0.25, 0.25, 0.8241]], "relaxed_in": "revPBE+D3", "starting_structure": "a calculated one from the Materials Project"}, "notes_on_the_results": {"notes": ["Elastic constants in GPa (atoms relaxed under strains of about 1%, x along a and y in the plane of a and b): C₁₁ = 156, C₁₂ = 73.5, C₁₃ = 68.1, C₃₃ = 103, C₄₄ = 41.6, C₆₆ = 49.6.", "A polycrystal, by Hill's mean: bulk modulus 90.4 GPa, shear modulus 39.2 GPa, Young's modulus 103 GPa, Poisson's ratio 0.31."]}, "run_times": {"this_calculation": ["Our DFT code, revPBE+D3 relaxation in a fixed cell for the elastic constants, 2 runs (8 atoms, 384 k-points): 17 s (4 steps) and 18 s (5 steps) on 16 vCPUs (Intel Xeon).", "Our DFT code, revPBE+D3 relaxation in a fixed cell for the elastic constants, 3 runs (8 atoms, 384 k-points): from 10 s (1 step) to 16 s (3 steps) on 4 vCPUs (AMD EPYC), summing to 41 s.", "Together these used 12 vCPU-minutes."]}}